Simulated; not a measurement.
{"formula": "Y5Sn3", "space_group": "P6_3/mcm", "property": "pair of antisites", "of": {"defect": "Sn and Y on each other's sites", "ends_as": "another defect, in which an exchanged atom lies far from the site that it was given", "charge": 0}, "method": {"name": "r²SCAN supercell, relaxed in a fixed cell", "program": "dft", "known_error": "It wasn't checked against measurement; in our tests larger cells changed it by up to 0.52 eV, and may change it by more where the two atoms aren't neighbours or leave their sites."}, "notes": ["Two nearby atoms of unlike elements, from among Sn and Y, were exchanged in a ferromagnetic supercell of 48 atoms that repeats every 11.1 Å, and all atoms were relaxed in the fixed cell.", "An element's sites are numbered in the order in which the structure lists them.", "The values leave out spin–orbit coupling."], "caution": "The crystal's structure or ground state is in some doubt; see the notes after the results.", "structure": {"cell": {"a": 8.956, "c": 6.595}, "sites": [["Y", "4d", "1/3", "2/3", 0], ["Y", "6g", 0.24, 0, 0.25], ["Sn", "6g", 0.6059, 0, 0.25]], "relaxed_in": "r²SCAN", "starting_structure": "a measured one from the Crystallography Open Database"}, "values": {"energy_to_exchange_two_nearby_atoms_eV": 4.34}, "ground_state": {"method": "r²SCAN", "program": "dft", "energy_above_hull_meV_per_atom": 0, "magnetic_order": "ferromagnetic", "kind_of_order_is_decided_in_this_method": false}, "notes_on_the_results": {"notes": ["The cheapest pair that stays exchanged is Sn–Y2 (3.08 Å), whose exchange takes 4.34 eV.", "The exchanged Sn ends 1.6 Å from the site that it was given, so the energy is that of what the swap turns into, and not of a plain pair of antisites. The distances that shorten by 0.4 Å or more, to under 3.6 Å, are 2 Sn–Y from 3.94 to 3.06 Å, 2 Sn–Y from 3.72 to 3.15 Å and 1 Sn–Sn from 3.80 to 3.30 Å. In all, 1 Sn and 1 Y move by 0.6 to 1.6 Å.", "It has a net moment of 4.18 μB.", "A learned potential (PET-OMat) gave DFT its first guesses. It also pushed the atoms around this pair to look for other minima, and the lowest that it reached in that way led DFT to the same energy as another starting structure. Also relaxed: Sn–Y1 (3.21 Å), 0.14 eV higher. Sn–Y2 (3.28 Å) doesn't count, since on relaxing one of the two atoms goes back to its own site. But the exchange of Sn–Y2 (3.28 Å) then leaves another defect, with an atom of Sn 3.8 Å from the nearest Sn site. That takes only about 3.5 eV, on the relaxation's k-points and with no further check, so the crystal may disorder more easily than its swap suggests.", "The remaining notes are on the crystal's structure and ground state.", "The magnetic order is undecided, since the lowest states are too close to rank with confidence. DFT often gives a metal weak moments that the real one lacks, so this one's may not be real."]}, "run_times": {"this_property": ["The learned potential PET-OMat, relaxations of a supercell with an antisite pair (48 atoms, 3 defect positions): 61 s on 16 vCPUs (AMD EPYC).", "r²SCAN relaxation in a fixed cell, 5 runs (48 atoms, 3×3×3 k-mesh, spin-polarised): from 9.2 min (5 steps) to 20 min (20 steps) on 16 vCPUs (AMD EPYC), summing to 67 min.", "r²SCAN single point, 4 runs (16 atoms, spin-polarised): from 57 s (81 k-points) to 7.2 min (324 k-points) on 4 vCPUs, summing to 12 min.", "r²SCAN single point, 2 runs (48 atoms, 108 k-points, spin-polarised): 12 to 16 min each on 16 vCPUs (AMD EPYC).", "Together these used 26 vCPU-hours.", "Its runs, timed or not, include those on the perfect crystal."]}}